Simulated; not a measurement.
{"formula": "Cs2IrCl6", "space_group": "Fm-3m", "property": "surface energy and band edges", "of": {"face": "(1 1 1)", "termination": "Cs, with 3 Cl at 0.11 Å beneath it as cut"}, "method": {"name": "r²SCAN+rVV10 on a slab, with HSE06 for the band edges that are marked so", "program": "dft", "known_error": "Magnets with a gap are untested, and on ten faces of other crystals ionisation energies were on average 0.8 eV too low in r²SCAN and 0.4 eV off in HSE06, and up to 1.7 and 1.1 too low."}, "notes": ["The slab was started in the crystal's magnetic order, and no other was tried at the face.", "The moments are sizes, for each element's outermost atoms, however deep those lie. Each is within a sphere whose radius is about 0.4 of its atom's shortest bond, so a change in that bond at the face changes the value by that alone.", "The cut breaks 13.5 Cs–Cl (3.57 Å) bonds per nm², for the two new faces together.", "The slab's atoms weren't shaken in DFT, so any distortion that orders the orbitals at the face may have been missed. In our tests with a U on six faces whose ions have a choice of orbitals, shaking lowered two surface energies, by 12 and 23%.", "The slab is bare and stoichiometric. A learned potential (PET-OMat) chose its cut and starting positions, from which r²SCAN+rVV10 relaxed it, with its middle held. A reconstruction may have been missed.", "The values leave out spin–orbit coupling.", "The remaining notes are on the crystal's structure and ground state.", "Without a U, the gap in r²SCAN+rVV10 of a compound with moments on an open d shell can be several times too narrow.", "The magnetic orders were compared without spin–orbit coupling, which is strong on Ir, and can change which is lowest.", "r²SCAN+rVV10 can choose the wrong magnetic order, or give one to a crystal that really has none."], "caution": "The crystal's structure or ground state is in some doubt; see the notes after the results.", "structure": {"cell": {"a": 10.111}, "sites": [["Cs", "8c", 0.25, 0.25, 0.25], ["Ir", "4a", 0, 0, 0], ["Cl", "24e", 0.231, 0, 0]], "relaxed_in": "r²SCAN+rVV10", "starting_structure": "a calculated one from the Materials Project", "slab": {"atoms": 27, "thickness_A": 17.5, "surface_cell": {"a": 7.16, "b": 7.16, "gamma": 120.0}}}, "values": {"surface_energy_J_per_m2": 0.18, "ionisation_energy_eV": 5.83, "electron_affinity_eV": 5.71, "ionisation_energy_hse06_eV": 6.65, "electron_affinity_hse06_eV": 5.37, "gap_at_face_eV": 0.12, "tensile_surface_stress_averaged_over_directions_N_per_m": 0.1, "outer_atoms_move_out_from_slab_middle_A": {"Cs": -0.06}, "moment_within_spheres_of_topmost_atoms_μB": {"Ir": 0.57}, "their_moment_within_spheres_in_the_crystal_μB": {"Ir": 0.56}}, "ground_state": {"method": "r²SCAN+rVV10", "program": "dft", "energy_above_hull_meV_per_atom": 0, "magnetic_order": "ferromagnetic", "kind_of_order_is_decided_in_this_method": false}, "notes_on_the_results": {"notes": ["The remaining notes are on the crystal's structure and ground state.", "A distortion to a lower symmetry strains the crystal by up to 0.3%, which is averaged out in the structure that is given.", "Spin–orbit coupling takes the ground state's largest spin moment from 0.56 to 0.29 μB."]}, "run_times": {"this_property": ["The learned potential PET-OMat, first guess at the structure, which DFT may not use (9 atoms): 12 s on 4 vCPUs (AMD EPYC).", "The learned potential PET-OMat, screening and relaxations of candidate slabs, 3 runs (at most 96 atoms): from 39 s (1 face) to 2.8 min (8 faces) on 16 vCPUs (Intel Xeon), summing to 4.5 min.", "r²SCAN+rVV10 relaxation in a fixed cell, 6 runs (spin-polarised, cell with vacuum): from 14 s (18 atoms, 16 k-points, 5 steps) to 9.4 min (72 atoms, 8 k-points, 6 steps) on 16 vCPUs, summing to 17 min.", "r²SCAN+rVV10 single point, 8 runs (spin-polarised, cell with vacuum): from 14 s (18 atoms, 16 k-points) to 2.5 min (72 atoms, 8 k-points) on 16 vCPUs, summing to 9.9 min.", "r²SCAN+rVV10 single point, 4 runs (spin-polarised): from 41 s (9 atoms, 96 k-points) to 57 s (9 atoms, 120 k-points) on 4 vCPUs (Intel Xeon), summing to 3.2 min.", "r²SCAN+rVV10 single point with band energies, 3 runs (spin-polarised, cell with vacuum): from 38 s (27 atoms, 16 k-points, bands at 7 k-points) to 6.5 min (72 atoms, 8 k-points, bands at 17 k-points) on 16 vCPUs, summing to 8.5 min.", "r²SCAN+rVV10 single point with band energies, 2 runs (9 atoms, bands at 1 k-point, spin-polarised): 12 s (3×3×3 k-mesh) and 16 s (4×4×4 k-mesh) on 4 vCPUs (Intel Xeon).", "HSE06 single point with band energies (9 atoms, 3×3×3 k-mesh, bands at 2 k-points, spin-polarised): 22 s on 16 vCPUs (Intel Xeon).", "HSE06 single point, 3 runs (spin-polarised, cell with vacuum): from 2.7 min (18 atoms, 9 k-points) to 13 min (45 atoms, 3 k-points) on 16 vCPUs (Intel Xeon), summing to 22 min.", "Together these used 17 vCPU-hours.", "These runs were for 3 cuts of its faces together."]}}